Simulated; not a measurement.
{"formula": "PdSn", "space_group": "Pnma", "property": "electric field gradients and quadrupole couplings", "method": {"name": "r²SCAN", "program": "dft", "known_error": "In our tests on 74 crystals, 83 quadrupole couplings of various elements lay typically 10% from the measured ones, and within 25% four times in five, though small ones can be far off."}, "notes": ["The gradients are for atoms at rest. Vzz is the tensor's principal value of largest size.", "Spin–orbit coupling is left out, which can move the gradients at and beside Sn. In our tests it moved some heavy elements' by next to nothing, and Bi's in Bi₂Se₃ by over half."], "caution": "The crystal's structure or ground state is in some doubt; see the notes after the results.", "values": {"sites": {"Pd": {"Vzz_1e21_V_per_m2": null}, "Sn": {"Vzz_1e21_V_per_m2": 7.68, "asymmetry": 0.79, "Vzz_axis": "at 83° to its shortest bond (to Pd)"}}}, "structure": {"cell": {"a": 6.096, "b": 3.945, "c": 6.475}, "sites": [["Pd", "4c", 0.009, 0.25, 0.1923], ["Sn", "4c", 0.1927, 0.25, 0.5918]], "relaxed_in": "r²SCAN", "starting_structure": "a measured one from the Crystallography Open Database"}, "ground_state": {"method": "r²SCAN", "program": "dft", "energy_above_hull_meV_per_atom": 0, "magnetic_order": "none"}, "notes_on_the_results": {"notes": ["In 10²¹ V/m², Vzz comes out as +2.03 (asymmetry 0.62) at Pd. That isn't given as a value, since it's what is left of large parts that cancel, on which our codes have disagreed.", "By Löwdin's projections, Sn's p orbital along the axis of Vzz holds 0.81 electrons, and the two across it 0.89 each on average. These counts move charge from anions to cations, so they compare only between sites with like neighbours, and to about 0.03 electron. So small an imbalance says little about the gradient.", "The remaining notes are on the crystal's structure and ground state.", "Learned potentials relaxed some other structures of this formula and put them higher, and DFT didn't calculate them, so one may still be lower."]}, "run_times": {"this_property": ["r²SCAN single point with electric field gradients, 2 runs (8 atoms): 16 s (1,176 k-points) and 21 s (2,430 k-points) on 16 vCPUs (Intel Xeon).", "r²SCAN single point (8 atoms, 540 k-points): 16 s on 4 vCPUs (AMD EPYC).", "Together these used 11 vCPU-minutes."]}}